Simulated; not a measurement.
{"formula": "K2ZnCr4O14·2H2O", "space_group": "P-1", "property": "elastic stiffness", "method": {"name": "r²SCAN, from the stresses under strains of about 1% with the atoms relaxed, at 0 K", "program": "dft", "known_error": "In our tests of r²SCAN on semiconductors and insulators without moments, the bulk modulus was typically 6% from the measured one (167 crystals), and the shear modulus 4%, mostly too high (57)."}, "notes": ["The constants are the independent ones, in Voigt's notation, with x along a and y in the plane of a and b.", "The first three moduli are a polycrystal's, as Hill's means of Reuss's and Voigt's bounds, and they give the sound speeds and the Debye temperature. The hydrostatic bulk modulus is a single crystal's, in the limit of zero pressure. The minimum conductivity is Cahill's estimate of what vibrations alone would carry in the same solid fully disordered, at high temperature, and isn't the crystal's.", "An elastically stable crystal can still have unstable vibrations.", "The remaining notes are on the crystal's structure and ground state.", "In a chromate or an alkali metal's vanadate, the gap in r²SCAN can be too wide, as four were by 15 to 23% in our tests."], "caution": "Some of these results are doubtful; see the notes after them.", "values": {"bulk_modulus_GPa": 27.0, "shear_modulus_GPa": 10.9, "young_modulus_GPa": 28.8, "poisson_ratio": 0.32, "elastically_stable": true, "elastic_constants_GPa": {"C11": 34.8, "C12": 27.4, "C13": 17.6, "C22": 46.6, "C23": 21.2, "C33": 37.9, "C44": 14.0, "C55": 13.7, "C66": 20.2, "C14": 3.1, "C15": 4.1, "C16": 0.1, "C24": 6.9, "C25": -2.5, "C26": -1.0, "C34": -5.6, "C35": 2.0, "C36": -4.3, "C45": -5.1, "C46": -1.6, "C56": 0.5}, "density_g_per_cm3": 2.8, "hydrostatic_bulk_modulus_GPa": 25.9, "bulk_modulus_bounds_GPa": [25.9, 28.0], "shear_modulus_bounds_GPa": [8.7, 13.1], "universal_anisotropy_index": 2.7, "bulk_over_shear_modulus": 2.48, "young_moduli_along_x_y_z_GPa": [15.3, 19.0, 19.9], "linear_compressibilities_along_x_y_z_per_TPa": [19.8, 2.03, 16.7], "longitudinal_sound_speed_km_per_s": 3.85, "transverse_sound_speed_km_per_s": 1.97, "mean_sound_speed_km_per_s": 2.21, "debye_temperature_K": 277, "minimum_lattice_thermal_conductivity_W_per_m_K": 0.77}, "structure": {"cell": {"a": 6.731, "b": 7.709, "c": 7.868, "alpha": 88.41, "beta": 80.95, "gamma": 64.11}, "sites": [["K", "2i", 0.2953, 0.2568, 0.3266], ["Zn", "1a", 0, 0, 0], ["Cr", "2i", 0.2552, 0.7972, 0.3388], ["Cr", "2i", 0.2776, 0.4964, 0.8408], ["O", "2i", 0.0291, 0.788, 0.4264], ["O", "2i", 0.151, 0.478, 0.6924], ["O", "2i", 0.166, 0.7132, 0.9259], ["O", "2i", 0.2045, 0.9516, 0.1863], ["O", "2i", 0.2426, 0.0475, 0.8323], ["O", "2i", 0.2815, 0.3407, 0.9831], ["O", "2i", 0.37, 0.8565, 0.4748], ["O", "2i", 0.4418, 0.5628, 0.2516], ["H", "2i", 0.1813, 0.0995, 0.7276], ["H", "2i", 0.2595, 0.1525, 0.8872]], "relaxed_in": "r²SCAN", "starting_structure": "a measured one from the Crystallography Open Database"}, "ground_state": {"method": "r²SCAN", "program": "dft", "energy_above_hull_meV_per_atom": 0, "magnetic_order": "none"}, "notes_on_the_results": {"notes": ["The crystal is so anisotropic that its polycrystal's shear modulus, and what follows from that, is only a rough guide."]}, "run_times": {"this_property": ["r²SCAN relaxation in a fixed cell for the elastic constants, 13 runs (27 atoms, 60 k-points): from 10 s (2 steps) to 38 s (7 steps) on 16 vCPUs (AMD EPYC), summing to 6.6 min."]}}